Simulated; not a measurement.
{"conductor": "Ni2Si (δ phase)", "space_group": "Pnma (62)", "shape": "a free-standing wire along [100]", "atoms_in_the_bare_cut's_repeat": "Ni5Si3", "nominal_diameter_nm_at_r²SCAN's_lattice": 0.47, "series": ["The wires of Ni2Si (δ phase) along [100]"], "about": "The ballistic conductance counts the channels that are open along the current, with the atoms at rest. It's the most that this perfect periodic structure could pass, with ideal contacts, and isn't a resistivity: a real line conducts far less once it's longer than a mean free path, and roughness can scatter its surface's states most.", "method": "Plane-wave PAW DFT in VASP, in r²SCAN, PBEsol and RPBE, at 450 eV, with the datasets Si and Ni, about 11 Å of vacuum and no dipole correction. The structure is r²SCAN's, and in PBEsol and RPBE it's scaled evenly to that method's own bulk volume, without being relaxed again. The self-consistent run, which gives the work function, has a Gaussian smearing of 0.06 eV, and k-points that span 60 Å or more. In its fixed potential we took the bands and their slopes at 58 k-points in r²SCAN, on a mesh that is 6 times as fine near the Fermi level. Our own script then continued each level linearly across its cell of that mesh, found the chemical potential at 300 K, and averaged the number of open channels over the electrons' energies. The bulk's values are calculated likewise, along the same direction. The nominal diameter and cross-section are those of a cylinder that holds the conductor's atoms at the bulk's mean volume for an atom. The excess energy is at 0 K, over as much of the bulk crystal as its atoms make, with the rest as diamond Si. That is a lower bound, as the conductor may form a richer compound before it can stand beside that element. 1 fΩ m² is 10⁻¹⁵ Ω m², and one quantum is 77.5 µS.", "structure_found_by": "Of the round cuts of about this diameter through the crystal, we took the one that breaks the fewest bonds for its girth and keeps near the formula, by a count of bonds and not by DFT. It keeps r²SCAN's bulk lattice along its axis, in the shortest repeat. PBEsol relaxed all its atoms, both as cut and from a shaken start with no symmetry. The shaken one ended no lower, to within 5 meV, so r²SCAN then relaxed the other. Longer repeats and other packings weren't searched, so it needn't be the lowest form, and a real wire might reconstruct or break up. r²SCAN's relaxation has 0.1 eV of smearing, and k-points that span 80 Å or more. With those it also tried a start with parallel moments and one with mixed signs, and larger moments where a start didn't settle. The cell is 0.095 eV lower with moments, so it was relaxed again with them, and the other methods start from those. Each method's final run also started from larger moments, whose state is taken, with no further relaxation, if it's over 3 meV lower. r²SCAN was also searched again with its final run's settings, from parallel and mixed moments, and the lowest settled state is taken if it's over 3 meV lower, in that method alone and with no further relaxation. Another magnetic order may be lower still.", "tests": "Our sums gave free electrons' exact conductance within 1% in one, two and three dimensions, but they can miscount at a node or a small gap, usually upwards, unless the mesh there is very fine. Several metals' bulk conductances are within about 1% of those that a second code, our DFT code, gave by another method, and CoSi's and CuAl2's within 3%. A finer mesh moved most tested bulks' by at most about 1%. In six wires, of Cu, Ru, Mo, NiAl, CoSi and NbAs, a cutoff of 600 eV, 5 Å more vacuum or denser k-points in the self-consistent run moved r²SCAN's conductance by at most 1.3%, its excess energy by 0.2% and its work function by 0.09 eV (2%). Two other settings matter more. ", "lab_check": "The conductance hasn't been checked against measurements. The work functions missed our check, on 24 clean faces of ten elements, in films of 1.5 nm or more, against Derry, Kern and Worth's recommended values (as arXiv:1902.07811 quotes them). On average r²SCAN's were 0.28 eV (5.9%) off, PBEsol's 0.20 eV (4.2%) and RPBE's 0.41 eV (8.7%), mostly too low, where our mark was 5%. Their changes between faces were 38 to 43% off, against a mark of 35%, though about 89% had the right sign.", "doubts": ["Some of these results are doubtful; see the notes after them."], "results": {"r²SCAN": {"ballistic_conductance_along": {"[100]": {"in_quanta_of_2e2_over_h": 1.25, "per_area_of_the_cross_section_per_fOhm_m2": 0.563, "the_bulk's_per_fOhm_m2": 0.68, "over_the_bulk's": 0.827, "quanta_with_the_chemical_potential_shifted_by_eV": {"-0.2": 2.29, "-0.1": 1.44, "+0.1": 1.81, "+0.2": 2.21}, "percent_in_the_up_spin": 42, "conductivity_over_the_bulk's_if_all_states_had_one_lifetime": 0.866}}, "density_of_states_at_the_chemical_potential_per_eV_and_atom_of_the_conductor": 0.465, "the_bulk's_density_of_states": 0.499, "work_function_eV": 4.61, "excess_energy_eV_per_atom": 1.293, "excess_energy_per_nominal_surface_J_m2": 2.28, "moments_in_the_atoms'_spheres_muB": {"least": 0.03, "most": 0.72, "sum": 2.78}}, "PBEsol": {"lengths_scaled_by": 0.9987, "ballistic_conductance_along": {"[100]": {"in_quanta_of_2e2_over_h": 1.43, "per_area_of_the_cross_section_per_fOhm_m2": 0.643, "the_bulk's_per_fOhm_m2": 0.686, "over_the_bulk's": 0.938, "quanta_with_the_chemical_potential_shifted_by_eV": {"-0.2": 2.27, "-0.1": 1.86, "+0.1": 1.54, "+0.2": 2.21}, "percent_in_the_up_spin": 57, "conductivity_over_the_bulk's_if_all_states_had_one_lifetime": 0.591}}, "density_of_states_at_the_chemical_potential_per_eV_and_atom_of_the_conductor": 0.875, "the_bulk's_density_of_states": 0.523, "work_function_eV": 4.7, "excess_energy_eV_per_atom": 1.364, "excess_energy_per_nominal_surface_J_m2": 2.41, "moments_in_the_atoms'_spheres_muB": {"least": 0.0, "most": 0.21, "sum": 0.43}}, "RPBE": {"lengths_scaled_by": 1.0194, "ballistic_conductance_along": {"[100]": {"in_quanta_of_2e2_over_h": 1.55, "per_area_of_the_cross_section_per_fOhm_m2": 0.667, "the_bulk's_per_fOhm_m2": 0.659, "over_the_bulk's": 1.01, "quanta_with_the_chemical_potential_shifted_by_eV": {"-0.2": 2.14, "-0.1": 1.72, "+0.1": 1.71, "+0.2": 1.88}, "percent_in_the_up_spin": 46, "conductivity_over_the_bulk's_if_all_states_had_one_lifetime": 0.712}}, "density_of_states_at_the_chemical_potential_per_eV_and_atom_of_the_conductor": 0.996, "the_bulk's_density_of_states": 0.561, "work_function_eV": 4.5, "excess_energy_eV_per_atom": 1.07, "excess_energy_per_nominal_surface_J_m2": 1.81, "moments_in_the_atoms'_spheres_muB": {"least": -0.01, "most": 0.3, "sum": 0.64}}}, "agreement_on_the_conductance_per_area": {"[100]": {"range_across_methods_as_percent_of_their_mean": 17, "it_is": "within 3% of the bulk's in at least one method"}}, "inside_the_wire": {"about": "In r²SCAN. The shares of the conductance along [100] weigh each state by its projections on the atoms' spheres, which favour d orbitals.", "a_bond_joins_atoms_of_the_ideal_cut_within_A": 2.78, "percent_of_the_bulk's_bonds_lost": 47, "mean_change_in_a_bond's_length_percent": -2.2, "widest_distance_across_between_nuclei_A": 3.3, "percent_of_atoms_that_lost_a_bond": 100, "percent_of_the_conductance_on_those": 100}, "structure_in_r²SCAN": {"repeat_A": [[4.9354, 0.0, 0.0]], "currents'_directions": {"[100]": [1.0, 0.0, 0.0]}, "atoms_A": [["Ni", 2.143, 3.675, 7.532], ["Ni", 4.245, 3.675, 5.16], ["Si", 1.844, 3.675, 5.148], ["Ni", 4.579, 3.675, 7.555], ["Ni", 0.873, 2.034, 6.328], ["Si", 3.322, 2.027, 6.436], ["Ni", 0.873, 5.316, 6.327], ["Si", 3.322, 5.323, 6.435]], "their_moments_muB": [0.64, 0.28, 0.03, 0.72, 0.5, 0.04, 0.5, 0.04]}, "notes_on_the_results": {"doubts": ["It has moments in r²SCAN, unlike the bulk in these runs. r²SCAN tends to overestimate a metal's moments, so they may be too large or spurious.", "The methods differ by over half on the largest moment, which is part of their spread."]}, "run_times": ["r²SCAN relaxation of a bulk crystal, in VASP, 4 runs (2 to 12 atoms): 14 to 908 s each on 16 vCPUs (AMD EPYC, Intel Xeon).", "r²SCAN bands of a bulk crystal, in VASP (12 atoms): 1,450 s on 32 vCPUs (AMD EPYC).", "PBEsol relaxation of a bulk crystal, in VASP, 4 runs (2 to 12 atoms): 5 to 375 s each on 16 vCPUs (AMD EPYC, Intel Xeon).", "PBEsol bands of a bulk crystal, in VASP (12 atoms): 444 s on 32 vCPUs (AMD EPYC).", "RPBE relaxation of a bulk crystal, in VASP, which ended unfinished (12 atoms): 739 s on 16 vCPUs (Intel Xeon).", "RPBE relaxation of a bulk crystal, in VASP, 3 runs (2 to 12 atoms): 10 to 558 s each on 16 vCPUs (AMD EPYC, Intel Xeon).", "RPBE bands of a bulk crystal, in VASP (12 atoms): 867 s on 32 vCPUs (AMD EPYC).", "PBEsol relaxation of a wire, in VASP, 2 runs (8 atoms): 141 to 232 s each on 16 vCPUs (Intel Xeon).", "r²SCAN relaxation of a wire, in VASP, 2 runs (8 atoms): 187 to 671 s each on 16 vCPUs (AMD EPYC).", "r²SCAN single point of a wire, in VASP, 6 runs (8 atoms): 280 to 1,983 s each on 16 vCPUs (AMD EPYC, Intel Xeon).", "r²SCAN bands of a wire, in VASP (8 atoms): 1,217 s on 16 vCPUs (Intel Xeon).", "r²SCAN single point of a bulk crystal, in VASP, 2 runs (2 to 12 atoms): 27 to 875 s each on 16 vCPUs (AMD EPYC).", "PBEsol bands of a wire, in VASP (8 atoms): 346 s on 16 vCPUs (Intel Xeon).", "PBEsol single point of a wire, in VASP (8 atoms): 82 s on 16 vCPUs (AMD EPYC).", "PBEsol single point of a bulk crystal, in VASP, 2 runs (2 to 12 atoms): 9 to 284 s each on 16 vCPUs (AMD EPYC, Intel Xeon).", "RPBE bands of a wire, in VASP (8 atoms): 356 s on 16 vCPUs (AMD EPYC).", "RPBE single point of a wire, in VASP (8 atoms): 139 s on 16 vCPUs (AMD EPYC).", "RPBE single point of a bulk crystal, in VASP, 2 runs (2 to 12 atoms): 9 to 299 s each on 16 vCPUs (AMD EPYC, Intel Xeon)."]}